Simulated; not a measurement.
{"formula": "Sc2MnZn3", "space_group": "P6_3/mmc", "property": "orbital make-up of the electronic states", "method": {"name": "r²SCAN, with Löwdin's projections of the states", "program": "our DFT code", "known_error": "In our tests on 61 crystals, our DFT code and VASP agreed within 0.05 eV on a centre and 1 point on a share nine times in ten, but another choice of orbitals often changes a share by 10 to 60% of itself, and typically moves a centre by 0.1 eV, or by 0.3 for an early metal's d and 0.7 for a metal's p."}, "notes": ["Our DFT code projects the states on free atoms' orbitals, made orthogonal by Löwdin's method, and our own script averages over energy, so counts and shares are approximate.", "A shell's centre is the mean energy of the middle 80% of its filled states, over all its element's atoms, and its marks are the means around their 10% and 90% points. Its count includes its share of the bonds, so a formally empty shell has one too.", "In our tests against measurement (in arXiv:1505.05245 and arXiv:2007.11150), r²SCAN put the d states of Zn and Cd 1.6 to 3.2 eV too high.", "Energies are from the Fermi level, and states are counted down to −12 eV, or −17 for Sc 3d and Zn 3d. A shell may have gaps between its marks, so its centre is a mean and needn't be a level. Weight in a distant band can pull a mark far out, and the centre too.", "Densities of states are of both spins, and are converged to about 5%, except beside narrow peaks and in dips. Those at the Fermi level are averaged over about 0.1 eV, so beside a steep edge they take in its tail.", "The rest of the states lies in shells that aren't named, such as most elements' outer s, or in no orbital, as between the atoms. Most metals' empty p shells aren't projected on, so their neighbours' counts and shares take in part of that weight.", "The d shell of Sc is wide enough to take in part of the neighbours' states, so its weight in the filled states and at the Fermi level can be too high.", "The remaining notes are on the crystal's structure and ground state.", "r²SCAN can give a metal moments that are too large, or that the real one lacks, and can choose the wrong order."], "structure": {"cell": {"a": 5.237, "c": 8.502}, "sites": [["Sc", "4f", "1/3", "2/3", 0.0617], ["Mn", "2a", 0, 0, 0], ["Zn", "6h", 0.8307, 0.6614, 0.25]], "relaxed_in": "r²SCAN", "starting_structure": "a calculated one from the Alexandria database"}, "values": {"filled_shells": {"Sc 3d": {"electrons_per_atom": 2.1, "centre_eV": -1.42, "lower_mark_eV": -4.8, "upper_mark_eV": -0.2}, "Mn 3d": {"electrons_per_atom": 5.7, "centre_eV": -2.91, "lower_mark_eV": -4.0, "upper_mark_eV": -1.0}, "Zn 3d": {"electrons_per_atom": 9.9, "centre_eV": -7.31, "lower_mark_eV": -7.8, "upper_mark_eV": -6.9}}, "states_at_the_fermi_level_per_eV_per_atom": 0.67, "mean_states_per_eV_per_atom_in_ranges_from_the_fermi_level": {"−1.5 to 0 eV": 0.63, "−0.3 to 0 eV": 0.65, "0 to 0.3 eV": 0.65, "0 to 1.5 eV": 0.81}, "shares_at_the_fermi_level_percent": {"Sc 3d": 55, "Mn 3d": 15, "Zn 3d": 1, "the rest": 29}, "states_at_the_fermi_level_per_eV_per_atom_of_its_element": {"Sc 3d": 1.1, "Mn 3d": 0.58, "Zn 3d": 0.015}}, "ground_state": {"method": "r²SCAN", "program": "our DFT code", "energy_above_hull_meV_per_atom": 6, "magnetic_order": "ferromagnetic"}, "notes_on_the_results": {"notes": ["Within 1.5 eV of the Fermi level the density of states, per eV and atom and averaged over about 0.1 eV, is highest (1.09) at +1.35 eV. Within 1.5 eV of the Fermi level it is lowest (0.41) at −1.40 eV."]}, "run_times": {"this_property": ["Our DFT code, r²SCAN single point with density of states (12 atoms, 256 k-points, 1,800-point k-mesh for the density of states, spin-polarised): 33 s on 16 vCPUs (AMD EPYC)."]}}